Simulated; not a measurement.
{"formula": "Mg2Si2As3P", "space_group": "C2", "property": "band gap", "method": {"name": "HSE06, without phonons or spin–orbit coupling, but for the values that name the coupling", "program": "dft", "known_error": "In our tests on 150 semiconductors to which it gave 1 to 4 eV, HSE06 missed the measured gap by 0.3 eV on average, and was up to about 1 eV too narrow in ionic ones."}, "values": {"band_gap_eV": 1.83, "gap_type": "direct", "valence_top_at": "Γ", "conduction_bottom_at": "Γ", "least_direct_gap_eV": 1.83, "band_gap_with_spin_orbit_eV": 1.8}, "structure": {"cell": {"a": 12.021, "b": 5.885, "c": 5.848, "beta": 118.53}, "sites": [["Mg", "4c", 0.1212, 0, 0.8647], ["Si", "4c", 0.123, 0.4879, 0.3785], ["As", "2a", 0, 0.7033, 0], ["As", "4c", 0.2501, 0.741, 0.715], ["P", "2b", 0, 0.2852, 0.5]], "relaxed_in": "r²SCAN", "starting_structure": "a calculated one from the Open Quantum Materials Database"}, "ground_state": {"method": "r²SCAN", "program": "dft", "energy_above_hull_meV_per_atom": 2, "band_gap_eV": 1.53, "magnetic_order": "none"}, "notes_on_the_results": {"notes": ["The gap with spin–orbit coupling is HSE06's, less the 0.03 eV that the coupling takes from the gap in r²SCAN on this structure."]}, "run_times": {"this_property": ["HSE06 single point with band energies (8 atoms, 60 k-points, bands at 4 k-points): 80 s on 16 vCPUs (AMD EPYC).", "r²SCAN+SOC single point with band energies (8 atoms, 60 k-points, with a search for the band edges): 87 s on 16 vCPUs (AMD EPYC).", "Together these used 45 vCPU-minutes.", "Of these, the runs added for a study of the band edges with spin–orbit coupling used 23 vCPU-minutes."]}}